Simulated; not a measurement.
{"formula": "V5Ge3", "space_group": "I4/mcm", "property": "dilute substitutional solute", "of": {"solute": "Ru"}, "method": {"name": "r²SCAN supercell, relaxed in a fixed cell and corrected for its strain", "program": "dft", "known_error": "In pure non-magnetic metals, plain r²SCAN missed 22 measured heats of solution by 0.13 eV on average and up to 0.5, 32 changes of volume by 0.6 Å³ and up to 3.8, with transition metals' the worst, and 18 bindings with a vacancy by 0.07 eV and up to 0.2, and all three heats at saturation were 0.3 to 0.7 eV too high; no compound was checked; no magnet was checked in this functional."}, "notes": ["One atom of Ru took the place of one of V or Ge in an antiferromagnetic supercell of 48 atoms that repeats every 9.6 Å, and the atoms were relaxed in the fixed cell. Each of four unlike sites was calculated.", "An element's sites are numbered in the order in which the structure lists them.", "The remaining notes are on the crystal's structure and ground state.", "r²SCAN can give a metal moments that are too large, or that the real one lacks, and can choose the wrong order."], "caution": "The crystal's structure or ground state is in some doubt; see the notes after the results.", "structure": {"cell": {"a": 9.584, "c": 4.824}, "sites": [["V", "4b", 0, 0.5, 0.25], ["V", "16k", 0.0763, 0.228, 0], ["Ge", "4a", 0, 0, 0.25], ["Ge", "8h", 0.165, 0.665, 0]], "relaxed_in": "r²SCAN", "starting_structure": "a calculated one from the Materials Project"}, "values": {"replaces": "V", "site": ["V", "4b", 0, 0.5, 0.25], "heat_of_solution_from_its_element_eV": -0.52, "chemical_potential_of_the_replaced_atom_for_that_heat_from_its_element_eV": -0.67, "heat_of_solution_at_saturation_eV": 0.16, "change_of_volume_Å3_per_solute_atom": 2.2}, "ground_state": {"method": "r²SCAN", "program": "dft", "energy_above_hull_meV_per_atom": 0, "magnetic_order": "antiferromagnetic"}, "notes_on_the_results": {"notes": ["Its heat of solution on V1 is −0.52 eV, counted from hcp Ru (space group P6_3/mmc), so dissolving it gives off heat. That is for the growth of the host that favours the solute most, with a chemical potential, counted from the element at 0 K, of −0.67 eV for V, in equilibrium with elemental Ge. The heat would be −0.31 eV on V2, 0.47 eV on Ge1 and 0.73 eV on Ge2, in the growth that favours each. So those differences needn't be site preferences. The Ru prefers the site of V1 to that of Ge1 by 1.60 eV where the host is grown poorest in V, and the site of V1 to that of Ge1 by 0.63 eV where it is poorest in Ge. At saturation the heat on V1 is 0.16 eV, with chemical potentials, counted from the elements at 0 K, of −0.59 eV for Ru and −0.58 eV for V, in equilibrium with solid Ru₂Ge₃ from the Materials Project and solid V₅RuGe₂ (structure by analogy). That heat depends on how stable solid V₅RuGe₂ really is, for which only a predicted structure was used. The higher the heat at saturation, the less dissolves.", "With the Ru on V1, relaxing moves the nearest atoms: 2 V by 0.04 Å outwards; 4 Ge by 0.02 Å outwards. The Ru stays on the site, and as nearest neighbours has 2 V at 2.45 Å and 4 Ge at 2.56 Å. By the cell's stress and the host's bulk modulus, each atom of Ru would swell the crystal by 2.2 Å³, or 16% of a mean atom's volume. The Ru has next to no moment.", "On V2 the Ru would change the volume by −0.8 Å³, and has 6 Ge at 2.52 to 2.78 Å and 5 V at 2.67 to 2.96 Å. On Ge1 it would change the volume by +1.5 Å³, and has 2 Ge at 2.39 Å and 8 V at 2.61 Å. On Ge2 it would change the volume by −2.3 Å³, and has 10 V at 2.46 to 2.79 Å.", "No site between the atoms was calculated. Each cell was relaxed again after the Ru had been pushed 0.3 Å off its place, so that no symmetry could hold it. That gained no more than 0.02 eV. A lower form may still have been missed. Zero-point motion and the entropy of vibrations are left out.", "The remaining notes are on the crystal's structure and ground state.", "Learned potentials relaxed some other structures of this formula and put them higher, and DFT didn't calculate them, so one may still be lower."]}, "run_times": {"this_property": ["Choice of a supercell: 2 s on 16 vCPUs (AMD EPYC).", "r²SCAN single point (16 atoms, 648 k-points, spin-polarised): 28 s on 16 vCPUs (AMD EPYC).", "r²SCAN single point, 14 runs (spin-polarised): from 29 s (16 atoms, 648 k-points) to 9.8 min (48 atoms, 6×6×6 k-mesh) on 16 vCPUs, summing to 29 min.", "r²SCAN relaxation in a fixed cell, 12 runs (48 atoms, 3×3×3 k-mesh, spin-polarised): from 55 s (4 steps) to 7.3 min (8 steps) on 16 vCPUs, summing to 30 min.", "Together these used 16 vCPU-hours.", "Its runs, timed or not, include those on the perfect crystal, but not any shared ones behind its elements' energies and its competing phases."]}}